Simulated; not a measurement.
{"film": "amorphous In–W oxide (In:W = 14:1)", "defect": "one added H", "series": "Added H atoms in amorphous In–W oxide (In:W = 14:1), from site to site", "method": "Plane-wave PAW DFT in our DFT code, at the one k-point (¼, ¼, ¼) and at the film's own fixed lattice. r²SCAN found the structures, with the middle of a smooth cutoff at 330 eV in the searches and then at 540 eV. HSE06, DD-PBE0 and HISS are single points at those structures, at 510 eV. DD-PBE0 has 1/ε∞ = 0.24 of exact exchange, by the film's calculated ε∞, and HISS is a double range-separated hybrid. An even number of electrons was relaxed without spin, and then tested for a lower magnetic state in r²SCAN, but in the hybrids' single points only at saddles with a narrow gap, and where W has about a fifth or more of r²SCAN's highest filled level. \"HSE06, relaxed\" is no single point, but has each structure converged again in HSE06. At each charge DFT relaxed starting structures about the site, and for a full shell that stayed there a learned potential proposed more. The lowest form at the site was taken, which needn't be the lowest in the cell. Where hops were searched, it then settled, step by step, into any lower minimum that it reaches with its electrons kept, either over less than 0.2 eV or, if that minimum is no hop away, by a way no higher than its lowest hop. Values are for the settled form unless they say otherwise. No search was made for single electrons on one or two W ions, which r²SCAN may not hold. H was searched throughout one sphere, of radius 3.5 Å about an O, so its forms lie at different places. At +1 it's a hydroxyl. At −1 it was searched as H⁻ on metal, and separately as a hydroxyl beside two electrons that metals trap within 4.2 Å of the H, and a level takes the lower of those in each method unless it says otherwise. That second search mostly began by drawing two metals together as the O between them made way, or by making room for a lone pair on any Sn, Sb or Ge. It had no learned potential, hops or settling, so how fast its form arises is unknown, and charge 0 wasn't started from it. A formation energy has the Fermi level at the conduction edge, counts O from ½O₂ and H from ½H₂ at rest, and has Kumagai and Oba's correction for a charge's images. A level (q/q′) is the Fermi level at which those charges tie. Levels are counted from the same method's conduction edge in the perfect cell, with its atoms at rest, so a negative one is in the gap and a positive one in the band. That edge is at Γ, from a 2×2×2 mesh. Electrons that spread over more than a quarter of the atoms are the band's, and give no value. Atoms' shares and charges, lengths and harmonic wavenumbers are r²SCAN's. A free energy adds the ideal gas and three modes for each atom that comes or goes, and no other change in the film's vibrations or edges. To see whether the glass itself had relaxed, each full shell's form was undone, with any missing O put back in the best of up to 25 holes. A form one hop away wasn't, and may include such a gain. It's the end of one of the lowest few hops, and others may end lower. A metal counts as bonded to O and to H within 2.65 and 2.45 Å for In and 2.55 and 2.25 Å for W. A bond to O is broken or made if it passes that by 0.15 Å on both sides. Coordinates are in Å from the O, the vacant site, the H or the middle of two H.", "film's_making": "The film is modelled by 6 cubic and periodic cells of 156 atoms, with no surface and no hydrogen of their own. They're fully oxidised (In at +3, W at +6), so no cation dopes them, and they have no carriers. A learned potential cooled each from a melt, at 30 K/ps from 1,900 to 700 K, at no pressure. Its cations began mixed at random, and cells so small can't show whether they would separate. 1 more of this film's cells was dropped for beginning to crystallise. r²SCAN relaxed the cells to zero pressure, though a cube keeps a shear stress, mostly of 1 to 2 GPa, and aged them: it put a vacancy (neutral, and +2) or a proton at each O, or a hydride beside each metal atom, relaxed, undid that and relaxed again, and kept forms that were over 0.04 eV lower with no O–O or metal–metal bond. A wider search can still find lower ones. A sputtered or ALD film isn't made so, and its structure may differ.", "known_errors": "A random sample of defects was repeated, across some tens of amorphous oxides of In or Sn with various other cations. At the same structures, 34 r²SCAN levels differed in VASP by 0.03 eV, and 70 formation energies by 0.05 (root mean squares; 2 and 4% of the gap). From each method's conduction edge, 136 levels lay on average 0.53 eV higher in r²SCAN than in the RPA with G₀W₀'s edge, and 0.38 higher in HSE06 (20 and 14% of G₀W₀'s gap). DD-PBE0's and HISS's differed from the RPA's by 2 and 4% of it (root mean squares), though their gaps are 19 and 23% wider. None of those was a one-electron level, or that of a hydroxyl's own search. At 16 sites in ten oxides with other cations than In, Ga and Zn, about 50% more starts were added to r²SCAN's search for a hydroxyl at −1. Fourteen kept their energy within 0.05 eV. One came out 0.09 eV higher, and one 0.74 lower, which lowers its level by about a third of r²SCAN's gap. The following tests are of the same methods in amorphous In–Ga–Zn oxides. At 34 sites r²SCAN's search was repeated with twice the effort and another seed. Of their 60 forms, 49 kept their energy within 0.05 eV. Seven came out lower, by up to 0.4 eV (about 30% of r²SCAN's gap), and four higher, by up to 0.75. Forms in five compositions were relaxed again in cells eight times as large, in r²SCAN at the lower cutoff and with no new search. Some bare vacancies then gave their electrons to the band, and fell by 0.4 to 1.5 eV (30% of r²SCAN's gap or more), so the small cell can hold forms that a film wouldn't. They were all three neutral ones whose filled level lay within 0.3 eV of the conduction edge, three of 13 from there to 0.7, and seven of nine at +1 within 0.6, but none of 13 deeper forms. With electrons kept at the defect, 39 levels moved by 0.05 eV (root mean square; 4% of that gap), and 81 formation energies by 0.06, but 20 others, in which more than five atoms move over 0.5 Å, by 0.18 (15%). Those tests were made before the hydroxyl was searched at −1. With about twice the starts its energy stayed within 0.05 eV at 17 of 24 sites, fell at six, by up to 0.3 eV (about 25% of r²SCAN's gap), and rose at one, by 0.4. A site then also starts from the whole cell's other minima, which lowered about one in eight, by a median of 0.3 eV and up to 1.2. Others may be missed by as much. In cells eight times as large, 20 forms with two electrons trapped beside one H were relaxed again too. Five of the nine whose filled level lay over r²SCAN's conduction edge or within 0.3 eV of it gave them to the band, but none of 11 deeper ones. With their electrons kept, their levels moved by 0.05 eV (root mean square; 3% of r²SCAN's gap). With the hydroxyl, 13 r²SCAN levels differed in VASP by 0.02 eV (2% of the gap), and 11 lay on average 0.57 eV over the RPA's, HSE06's 0.36 over, DD-PBE0's 0.04 under and HISS's 0.06 over (19, 12, 1 and 2% of G₀W₀'s gap). The correction for images puts its whole charge at the H, which by a model of two point charges lowers its level by about 0.02 eV.", "lab_check": "Nothing that this method gives for defects in this film has been checked against measurements. Against six measured amorphous oxides with Sn or Mg, HSE06's gaps were on average 31% too narrow, and HISS's and DD-PBE0's 12 and 15% off (root mean squares). What follows is of the same method in oxides of In, Ga and Zn alone. We found no measured thermodynamic level or formation energy of this defect in an amorphous film, so those and their trends with composition are unchecked. r²SCAN and HSE06 make H a shallow donor in crystalline ZnO, In₂O₃ and β-Ga₂O₃, as H or muonium is observed to be, while DD-PBE0 and HISS put its (+1/−1) level 0.3 eV under β-Ga₂O₃'s conduction edge. In dense amorphous InGaZnO₄ each method makes the lowest H⁺ stabler than the lowest H⁻ up to the conduction edge, in all eight cells, and in HSE06 no neutral atom was stable at any of 58 sites, as measured carriers and muons imply. A hydroxyl beside two trapped electrons, which was searched after that check, is stabler than the cell's lowest H⁺ at the edge in one of them in DD-PBE0 and HISS, and in none in r²SCAN or HSE06. With no bar set, H⁻'s filled level there (at the 50 or so sites where it stood out from the valence band) was on average 27% shallower in HSE06 than a measured state that grows with H but may be OH's, and 3 to 6% deeper in HISS and DD-PBE0. Five of hydrogen's harmonic wavenumbers in crystalline ZnO and In₂O₃ were 5.3% from measured ones in r²SCAN (root mean square, with the stretches' anharmonicity taken out), which just misses our bar of 5%. HSE06's gap of amorphous InGaZnO₄ is 21% under measured ones, and DD-PBE0's and HISS's are 8 to 9% over.", "cell": {"atoms": "In56 W4 O96", "side_Å": 12.7, "film's_density_g/cm³": 7.04}, "site": "cell 4, site 150, an O that was chosen at random, apart from its cell's others", "cell's_gap_eV": {"r²SCAN": 1.31, "HSE06": 2.3, "DD-PBE0": 2.9, "HISS": 3.25, "HSE06, relaxed": 2.4}, "calculated_static_permittivity_in_the_correction": 18.3, "charges": [{"charge": "+1", "starting_structures": "56, of which 14 went to another place or bonding", "hydrogen_is": "a hydroxyl", "hydrogen": [{"nearest_O_Å": 0.984, "next_O_Å": 1.79, "between_those_O_Å": 2.56, "nearest_O's_metals": "In at 2.12 Å (6 O), In at 2.22 Å (6 O), In at 2.41 Å (6 O)", "Bader_charge_e": 0.61}], "from_the_chosen_site_Å": 2.94, "film's_change": {"furthest_move": "In by 1.62 Å", "move_over_0.5_Å": "1 In and 4 O", "bonds_broken": "3 In–O", "bonds_made": "3 In–O"}, "atoms_within_3.5_Å_xyz": "H 0.00 0.00 0.00; O 0.33 -0.09 0.92; O -1.24 -0.88 -0.95; In -1.79 -1.24 1.03; O -1.24 2.00 -0.71; In 1.57 -1.94 0.86; In 0.54 1.78 1.90; In -1.26 0.71 -2.41; O 1.46 -2.05 -1.42; O 0.80 1.68 -2.54; O -0.29 -2.93 1.31; In -0.60 -2.46 -2.13; In 1.62 -0.29 -2.93; O -1.57 1.80 2.50; O 3.34 -0.75 0.70", "H's_wavenumbers_cm⁻¹": [3379, 964, 856], "formation_energy_eV": {"r²SCAN": -0.92, "HSE06": -0.87, "DD-PBE0": -0.58, "HISS": -0.58, "HSE06, relaxed": -0.86}, "of_which_the_images'_correction_in_r²SCAN_eV": 0.07}, {"charge": "0", "searched_without": "any start from the hydroxyl beside trapped electrons, which with one electron may be a form too, and the lowest", "starting_structures": "2, of which 2 gave electrons to the conduction band", "no_form": "r²SCAN found none here, and the hybrids weren't tried."}, {"charge": "−1", "searched_as": "H⁻ on metal", "starting_structures": "45, of which 11 gave electrons to the conduction band and 6 went to another place or bonding", "hydrogen_is": "H on metal", "hydrogen": [{"nearest_O_Å": 2.408, "its_metals": "In at 1.74 Å (5 O), In at 2.16 Å (6 O)", "Bader_charge_e": -0.38}], "from_the_chosen_site_Å": 3.4, "film's_change": {"furthest_move": "O by 0.97 Å", "move_over_0.5_Å": "1 O", "bonds_broken": "1 In–O"}, "atoms_within_3.5_Å_xyz": "H 0.00 0.00 0.00; In -0.06 -1.00 -1.42; In -0.78 0.61 1.92; O -1.19 -1.40 1.55; O 1.89 1.56 -0.50; O 1.93 -1.74 0.73; O -0.32 0.95 -2.51; O -0.59 2.63 0.67; In 2.66 0.20 0.77; O 1.33 0.62 2.37; O -2.63 1.04 -0.78; In -1.21 2.49 -1.36; O 1.78 -0.96 -2.37; In 0.16 -3.00 1.14; O -2.45 -1.88 -0.95; O 0.09 -3.17 -1.17", "H's_wavenumbers_cm⁻¹": [1678, 783, 591], "highest_filled_Kohn–Sham_level_with_over_8%_on_H,_where_near_or_over_the_valence_edge_eV": {"r²SCAN": -1.03, "HSE06": -1.87, "DD-PBE0": -2.48, "HISS": -2.7, "HSE06, relaxed": -1.94}, "formation_energy_eV": {"r²SCAN": 1.69, "HSE06": 1.52, "DD-PBE0": 1.24, "HISS": 1.08, "HSE06, relaxed": 1.47}, "of_which_the_images'_correction_in_r²SCAN_eV": 0.07, "to_add_for_a_free_energy_eV": {"for its H, against 0.05 bar of H₂": {"100 °C": 0.3, "250 °C": 0.42}}}, {"charge": "−1", "searched_as": "a hydroxyl beside two trapped electrons", "starting_structures": "93, of which 68 gave electrons to the conduction band, 6 went to another place or bonding and 2 trapped their charge elsewhere in the film", "hydrogen_is": "a hydroxyl", "hydrogen": [{"nearest_O_Å": 0.968, "next_O_Å": 2.07, "between_those_O_Å": 2.79, "nearest_O's_metals": "In at 2.14 Å (5 O), In at 2.20 Å (6 O), In at 2.43 Å (6 O)", "Bader_charge_e": 0.59}], "trapped_electrons": {"of_the_highest_filled_level": "In with 4 O has 18% (and gains 0.55 e), In with 4 O has 17% (and gains 0.49 e)", "closest_of_those_metals": "In–In at 2.79 Å, against 3.31 in the perfect film"}, "from_the_chosen_site_Å": 2.47, "film's_change": {"furthest_move": "O by 1.92 Å", "move_over_0.5_Å": "5 O and 2 In", "bonds_broken": "11 In–O", "bonds_made": "7 In–O"}, "atoms_within_3.5_Å_xyz": "H 0.00 0.00 0.00; O -0.95 -0.17 0.06; O 1.27 -0.22 -1.62; O -0.44 1.88 -1.65; In -1.28 -1.77 -1.32; In 0.82 -0.31 2.52; In -2.06 1.69 -0.35; O 1.87 1.96 -0.06; O 1.60 -1.86 1.16; W 1.37 1.58 -1.76; O -0.82 -2.31 1.75; In 0.36 2.36 1.89; In -2.36 -0.81 1.94; O 0.34 -3.04 -0.89; O -2.94 -1.84 0.06; O -2.86 1.28 1.54", "H's_wavenumbers_cm⁻¹": [3664, 820, 685], "trapped_electrons'_Kohn–Sham_level_eV": {"r²SCAN": -0.26, "HSE06": -0.76, "DD-PBE0": -1.35, "HISS": -1.27, "HSE06, relaxed": -0.95}, "formation_energy_eV": {"r²SCAN": 1.11, "HSE06": 0.91, "DD-PBE0": 0.63, "HISS": 0.66, "HSE06, relaxed": 0.81}, "of_which_the_images'_correction_in_r²SCAN_eV": 0.04, "relaxed_at_+1,_in_r²SCAN_at_the_lower_cutoff": {"over_the_form_given_at_+1_eV": 1.25, "film's_furthest_atom_from_its_first_place_Å": 1.69}}], "level_(+1/−1)_from_the_conduction_edge_eV": {"r²SCAN": 1.01, "HSE06": 0.89, "DD-PBE0": 0.6, "HISS": 0.62, "HSE06, relaxed": 0.84}, "that_level_with_each_form_at_−1_eV": {"searched as H⁻ on metal": {"r²SCAN": 1.3, "HSE06": 1.2, "DD-PBE0": 0.91, "HISS": 0.83, "HSE06, relaxed": 1.16}, "searched as a hydroxyl beside two trapped electrons": {"r²SCAN": 1.01, "HSE06": 0.89, "DD-PBE0": 0.6, "HISS": 0.62, "HSE06, relaxed": 0.84}}, "stable_charge_at_the_conduction_edge,_before_any_hop": {"r²SCAN": "+1", "HSE06": "+1", "DD-PBE0": "+1", "HISS": "+1", "HSE06, relaxed": "+1"}, "those_methods_agree_on_it": true, "notes": ["At charge +1, the film doesn't go back once the defect is undone, but in r²SCAN stays 0.36 eV over where it began.", "In the second form at −1, in r²SCAN, the highest filled level lies over the conduction edge or within 0.3 eV of it, so in a larger cell the band may take its electrons.", "In the second form at −1, the film doesn't go back once the defect is undone, but in r²SCAN stays 0.93 eV over where it began."], "note_on_the_runs": "A run of rough relaxations has up to four, with the time of all and the steps of the longest.", "run_times": ["rough r²SCAN relaxations of a search, in our DFT code, 59 runs (156 to 157 atoms): 82 to 3,803 s each on 4 vCPUs (AMD EPYC, Intel Xeon).", "relaxations with a learned potential, and not DFT, 2 runs (157 atoms): 7 s each on one shared H100.", "r²SCAN relaxation and single point, in our DFT code, 6 runs (156 to 157 atoms): 194 to 1,097 s each on 8 vCPUs (AMD EPYC, Intel Xeon).", "single points in HSE06, DD-PBE0, HISS, with the search for lower states, in our DFT code, 4 runs (156 to 157 atoms): 39 to 63 s each on one H100.", "HSE06 relaxation and single point, in our DFT code, 4 runs (156 to 157 atoms): 22 to 46 s each on one H100.", "r²SCAN force constants by finite differences, in our DFT code, 3 runs (157 atoms): 244 to 710 s each on 8 vCPUs (AMD EPYC, Intel Xeon).", "the molecule H₂ in each method, in our DFT code (2 atoms): 312 s on 8 vCPUs (Intel Xeon).", "single points in r²SCAN, HSE06, DD-PBE0, HISS, with the search for lower states, in our DFT code (156 atoms): 114 s on one H100.", "single points in HSE06, with the search for lower states, in our DFT code (156 atoms): 34 s on one H100."]}